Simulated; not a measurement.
{"formula": "CaIr2SiAs", "space_group": "P4/nmm", "property": "Mössbauer parameters", "of": {"nucleus": "193Ir"}, "method": {"name": "r²SCAN", "program": "dft", "known_error": "These runs use's own PAW data, which differ from the ground state's."}, "notes": ["Spin–orbit coupling is left out, which can move the gradients at and beside Ir. In our tests it moved some heavy elements' by next to nothing, and Bi's in Bi₂Se₃ by over half."], "values": {"sites": {"Ir1": {"isomer_shift_mm_per_s": -0.08, "quadrupole_splitting_mm_per_s": 2.15, "Vzz_1e21_V_per_m2": 13.9, "asymmetry": 0, "Vzz_axis": "along c"}, "Ir2": {"isomer_shift_mm_per_s": 0.75, "quadrupole_splitting_mm_per_s": -2.48, "Vzz_1e21_V_per_m2": -16.1, "asymmetry": 0, "Vzz_axis": "along c (towards a neighbouring Si)"}}, "mean_isomer_shift_mm_per_s": 0.33}, "structure": {"origin_choice": 2, "cell": {"a": 4.255, "c": 9.601}, "sites": [["Ca", "2c", 0.25, 0.25, 0.2537], ["Ir", "2a", 0.75, 0.25, 0], ["Ir", "2c", 0.25, 0.25, 0.6273], ["Si", "2c", 0.25, 0.25, 0.8745], ["As", "2b", 0.75, 0.25, 0.5]], "relaxed_in": "r²SCAN", "starting_structure": "a calculated one, made by putting other elements into a structure from the Materials Project or the Crystallography Open Database and relaxing it with the learned potential PET-OMat"}, "ground_state": {"method": "r²SCAN", "program": "dft", "energy_above_hull_meV_per_atom": 92, "magnetic_order": "none"}, "notes_on_the_results": {"notes": ["The parameters are for atoms at rest. Velocities are for the γ ray of 73 keV. The splitting has the sign of eQVzz, for the ground level's tabulated quadrupole moment Q of +751 mb (Stone, IAEA, INDC(NDS)-0833, 2021). A site's number counts its element's sites in the structure's order.", "By Löwdin's projections in the DFT code, Ir1's d orbitals hold 8.15 electrons, and dxy + dx²−y² − (dxz + dyz)/2 − dz² is −0.33, with z along the axis of Vzz; Ir2's d orbitals hold 8.12 electrons, and dxy + dx²−y² − (dxz + dyz)/2 − dz² is −0.16, with z along the axis of Vzz. These counts move charge from anions to cations, so they compare only between sites with like neighbours, and to about 0.03 electron. A positive imbalance makes Vzz more positive, but uneven p orbitals, which aren't counted, often outweigh it.", "The isomer shift is against Ir metal, from the density at the nucleus by a straight line that is fitted to the measured shifts of 7 sites. So few sites make the known error itself unsure, and five of them are complex ions, which we calculated in salts of our own choice."]}, "run_times": {"this_property": ["r²SCAN single point with electric field gradients (10 atoms, 2,352 k-points): 93 s on 4 vCPUs (Intel Xeon).", "r²SCAN single point with electric field gradients on a coarser k-mesh as a check (10 atoms, 1,152 k-points): 36 s on 4 vCPUs (Intel Xeon).", "r²SCAN single point (10 atoms, 512 k-points): 23 s on 4 vCPUs (AMD EPYC).", "Together these used 10 vCPU-minutes."]}}